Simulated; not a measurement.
{"title": "The residual resistivity of amorphous Mo36Si54N10", "composition, at.%": {"Mo": 35.7, "Si": 54.3, "N": 10.0}, "series": ["The residual resistivity of amorphous Mo–Si–N with Mo:Si about 2:3", "The residual resistivity of amorphous Mo–Si–N with about 10 at.% N"], "method": "The Kubo–Greenwood formula, summed by our own script on the levels and velocities of plane-wave PAW DFT in VASP 6.6.1, in r²SCAN, PBEsol and LDA, all on structures that PBEsol relaxed at 520 eV on 2×2×2 k-points. Each method has one self-consistent run on each cell, on 8 other inequivalent k-points, at 400 eV, with a Gaussian smearing of 0.1 eV and the PBE PAW datasets N, Si and Mo. The runs have no spin, and no moments were tried. A periodic cell conducts perfectly by itself, so each one's conductivity, as a mean over directions, was summed with an added scattering rate η of 0.1 to 0.5 eV (a Lorentzian's half width), and fitted to 1/(ρ + aη) + cη. The result is the cells' mean ρ, and the extrapolation is our own. The atoms are at rest, so it leaves out phonons, as well as grain boundaries, surfaces, spin–orbit coupling and localisation beyond the cell.", "structures found by": "Three glasses of 140 atoms in a cube were quenched on the learned potential PET-MAD-XS, which has no spin, with every mass set to 40 u. Each random packing was held at 4200 K for 4 ps, cooled to 1260 K at a fixed volume, in 20 ps, and then further at zero pressure. The learned potential PET-MAD relaxed its atoms, and PBEsol then relaxed those and its volume. That is a far faster quench than any real one, and a deposited film may be less dense, differently ordered, partly crystalline or of several phases.", "our tests": "We haven't tested the size of the glass's cell, or the speed of its quench.", "lab check": "This method missed its lab check on glasses. r²SCAN (or PBEsol, for one with moments) was off by a factor of 1.5 on average, where our limit for passing is 1.35, against the measured resistivities of 14 amorphous alloys of transition metals with Si, Al or N. It was too low for 12 of them, and sevenfold too low for the richest in Si. It also put two of Ti with Si in the wrong order, among three pairs that differ only in composition. All were of two elements, only one had N, and none had Cu, Ru, Rh, Ir, B, C, O or two transition metals.", "doubts": ["In our lab check, glasses with 65% of Si or more came out too low, by up to sevenfold.", "Some of these results are doubtful; see the notes after them."], "results": {"r²SCAN": {"the residual resistivity, in µΩ·cm": 342, "the same from each cell alone, µΩ·cm": [298, 372, 356], "the same from η of 0.2 to 0.6 eV, µΩ·cm": 332, "states at the Fermi level, per eV and atom": 0.38}, "PBEsol": {"the residual resistivity, in µΩ·cm": 312, "the same from each cell alone, µΩ·cm": [277, 336, 324], "the same from η of 0.2 to 0.6 eV, µΩ·cm": 304, "states at the Fermi level, per eV and atom": 0.43}, "LDA": {"the residual resistivity, in µΩ·cm": 310, "the same from each cell alone, µΩ·cm": [274, 334, 321], "the same from η of 0.2 to 0.6 eV, µΩ·cm": 302, "states at the Fermi level, per eV and atom": 0.43}}, "the methods' range, as % of their mean": 10, "each element's rough share of the states at the Fermi level within the atoms' spheres, in r²SCAN, %": {"Mo": 87, "Si": 10, "N": 2}, "the relaxed cells, in PBEsol": {"density, g/cm³": 6.09, "shortest and typical distance from an atom of the first element to the nearest of the second, Å": {"N–N": [2.43, 2.77], "N–Mo": [1.92, 2.13], "N–Si": [1.7, 1.77], "Mo–Mo": [2.48, 2.84], "Mo–Si": [2.33, 2.45], "Si–Si": [2.31, 2.47]}}, "the first cell": {"vectors, Å": [[12.485, 0.0, 0.0], [0.0, 12.485, 0.0], [0.0, 0.0, 12.485]], "atoms, Å": [["N", 3.69, 3.15, 8.52], ["N", 11.06, 7.73, 5.48], ["N", 9.65, 0.52, 0.88], ["N", 1.17, 2.66, 7.77], ["N", 4.99, 6.09, 5.74], ["N", 11.3, 2.85, 5.75], ["N", 10.1, 4.27, 7.43], ["N", 0.28, 5.4, 4.78], ["N", 4.15, 11.16, 6.45], ["N", 10.81, 4.13, 3.41], ["N", 1.26, 10.05, 8.67], ["N", 7.51, 3.64, 9.52], ["N", 7.45, 1.53, 11.77], ["N", 9.38, 6.5, 3.6], ["Si", 4.16, 5.56, 1.93], ["Si", 12.36, 6.95, 1.82], ["Si", 10.23, 12.39, 11.79], ["Si", 10.48, 5.9, 11.27], ["Si", 9.38, 7.26, 5.21], ["Si", 3.02, 7.23, 3.63], ["Si", 0.04, 7.14, 4.87], ["Si", 10.4, 6.8, 8.39], ["Si", 2.3, 2.36, 6.44], ["Si", 9.07, 9.76, 3.31], ["Si", 9.83, 7.04, 1.94], ["Si", 3.35, 11.8, 0.79], ["Si", 0.38, 1.54, 10.42], ["Si", 0.32, 8.21, 12.07], ["Si", 11.31, 11.65, 9.58], ["Si", 5.02, 11.31, 3.26], ["Si", 0.22, 10.54, 4.89], ["Si", 10.78, 9.43, 5.92], ["Si", 12.39, 5.52, 7.89], ["Si", 8.4, 10.97, 7.88], ["Si", 3.21, 9.54, 2.5], ["Si", 12.04, 3.98, 10.3], ["Si", 5.75, 5.99, 10.8], ["Si", 6.86, 3.82, 7.14], ["Si", 1.28, 0.39, 5.5], ["Si", 0.18, 12.08, 12.07], ["Si", 1.88, 8.37, 6.02], ["Si", 9.7, 8.45, 10.92], ["Si", 12.21, 10.63, 7.55], ["Si", 5.78, 3.1, 1.3], ["Si", 11.4, 1.08, 5.72], ["Si", 0.04, 9.03, 9.59], ["Si", 0.74, 3.56, 1.31], ["Si", 3.73, 1.72, 0.01], ["Si", 4.54, 7.21, 12.46], ["Si", 1.85, 4.85, 5.55], ["Si", 4.2, 4.98, 6.94], ["Si", 8.04, 1.35, 0.99], ["Si", 2.51, 5.14, 0.33], ["Si", 6.43, 5.3, 3.13], ["Si", 9.22, 4.73, 4.05], ["Si", 2.81, 8.86, 11.36], ["Si", 7.52, 11.68, 4.0], ["Si", 10.18, 0.75, 7.77], ["Si", 4.35, 10.53, 8.22], ["Si", 11.51, 9.19, 1.5], ["Si", 8.05, 0.64, 10.37], ["Si", 4.16, 7.55, 6.37], ["Si", 9.85, 3.37, 11.89], ["Si", 8.33, 7.89, 7.38], ["Si", 6.85, 8.1, 0.41], ["Si", 12.38, 11.23, 2.54], ["Si", 8.31, 2.27, 8.68], ["Si", 2.04, 3.93, 8.82], ["Si", 2.18, 11.54, 9.07], ["Si", 9.87, 11.5, 1.84], ["Si", 4.64, 2.6, 4.14], ["Si", 10.31, 2.64, 2.49], ["Si", 6.72, 6.21, 5.33], ["Si", 5.7, 12.35, 0.67], ["Si", 5.72, 0.9, 8.3], ["Si", 4.7, 6.78, 8.64], ["Si", 6.93, 10.51, 11.96], ["Si", 7.32, 5.82, 8.79], ["Si", 7.61, 8.78, 9.6], ["Si", 6.5, 1.18, 5.49], ["Si", 0.94, 6.83, 9.76], ["Si", 6.23, 8.77, 4.98], ["Si", 3.6, 2.28, 10.05], ["Si", 8.77, 5.32, 0.46], ["Si", 8.76, 12.43, 6.06], ["Si", 12.13, 1.13, 3.14], ["Si", 3.66, 0.92, 2.7], ["Si", 4.36, 11.2, 10.76], ["Si", 6.76, 9.88, 2.15], ["Si", 12.15, 3.74, 4.47], ["Mo", 4.57, 4.01, 11.88], ["Mo", 3.94, 0.3, 5.24], ["Mo", 10.46, 1.71, 10.0], ["Mo", 4.74, 2.62, 6.73], ["Mo", 9.46, 4.52, 9.46], ["Mo", 8.66, 5.41, 6.74], ["Mo", 0.33, 5.8, 11.99], ["Mo", 5.56, 1.13, 10.88], ["Mo", 2.38, 0.27, 11.1], ["Mo", 1.49, 5.37, 2.9], ["Mo", 5.95, 8.78, 7.57], ["Mo", 7.54, 7.67, 3.21], ["Mo", 11.58, 1.81, 0.45], ["Mo", 7.0, 3.51, 4.72], ["Mo", 1.48, 10.31, 0.73], ["Mo", 2.4, 7.5, 1.02], ["Mo", 3.22, 3.24, 1.85], ["Mo", 2.79, 8.69, 8.9], ["Mo", 11.61, 3.17, 7.89], ["Mo", 9.19, 2.7, 6.35], ["Mo", 10.27, 9.36, 8.53], ["Mo", 5.44, 4.09, 9.24], ["Mo", 6.21, 11.41, 6.48], ["Mo", 7.17, 3.61, 11.52], ["Mo", 9.02, 9.31, 0.89], ["Mo", 11.36, 10.06, 11.53], ["Mo", 10.98, 4.8, 1.33], ["Mo", 10.43, 11.71, 4.23], ["Mo", 5.22, 8.64, 10.45], ["Mo", 1.75, 2.42, 3.99], ["Mo", 6.43, 5.71, 0.77], ["Mo", 3.19, 6.15, 10.57], ["Mo", 8.03, 3.53, 2.04], ["Mo", 5.13, 7.85, 2.5], ["Mo", 0.21, 0.62, 8.01], ["Mo", 1.77, 3.23, 11.46], ["Mo", 2.23, 6.29, 7.64], ["Mo", 8.76, 1.47, 4.07], ["Mo", 2.16, 11.6, 3.49], ["Mo", 3.96, 9.65, 4.9], ["Mo", 3.99, 4.9, 4.28], ["Mo", 8.39, 9.75, 5.67], ["Mo", 1.46, 1.02, 1.3], ["Mo", 6.44, 11.21, 9.39], ["Mo", 6.21, 1.11, 2.87], ["Mo", 2.11, 10.81, 6.69], ["Mo", 4.68, 9.72, 0.53], ["Mo", 1.07, 8.7, 3.36], ["Mo", 8.91, 10.86, 10.38], ["Mo", 8.04, 6.72, 11.07]]}, "notes_on_the_results": {"doubts": ["Above about 300 µΩ·cm, localisation and the functionals' too small gaps matter, so the true value may be far higher.", "Its Si atoms have on average 0.4 N within 2.2 Å. So fast a quench keeps much of the melt's chemical order, and a real film may have more such bonds, and another resistivity."]}, "run_times": ["melting and quenching, on the learned potential PET-MAD-XS, 3 runs (140 atoms): 769 to 985 s each on 4 vCPUs (Intel Xeon).", "relaxations with the learned potential PET-MAD, and not DFT, 3 runs (140 atoms): 29 s each on 4 vCPUs (AMD EPYC, Intel Xeon).", "PBEsol relaxation, in VASP, 5 runs (140 atoms): 369 to 1,899 s each on 32 vCPUs (AMD EPYC).", "r²SCAN single point with optical matrix elements, in VASP, 3 runs (140 atoms): 599 to 1,291 s each on 32 vCPUs (AMD EPYC, Intel Xeon).", "PBEsol single point with optical matrix elements, in VASP, 3 runs (140 atoms): 503 to 915 s each on 32 vCPUs (AMD EPYC, Intel Xeon).", "LDA single point with optical matrix elements, in VASP, 3 runs (140 atoms): 338 to 844 s each on 32 vCPUs (AMD EPYC, Intel Xeon)."]}